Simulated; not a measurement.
{"formula": "Ca2NiPt2", "space_group": "Immm", "property": "Bader charges", "method": {"name": "r²SCAN, with Bader's analysis of the density", "program": "our DFT code", "known_error": "In our tests on over 100 crystals, our DFT code's and VASP's mean charges of an element differed by 0.01 e in the median, and by about 0.3 e at most, in perchlorates, where our DFT code's match a calculation with all the electrons."}, "notes": ["A Bader charge is not an oxidation state: in a salt it's usually smaller, and in an alloy it also counts how the atoms share the space.", "Our own script averages the atoms' charges, and gives any maximum of the density on a bond between two like atoms of a non-metal or metalloid to those atoms.", "Electrons between the atoms, as in an electride, count as an atom's unless the density has a maximum there.", "The values leave out spin–orbit coupling."], "structure": {"cell": {"a": 4.241, "b": 5.418, "c": 8.665}, "sites": [["Ca", "4i", 0, 0, 0.3036], ["Ni", "2b", 0, 0.5, 0.5], ["Pt", "4g", 0, 0.251, 0]], "relaxed_in": "r²SCAN", "starting_structure": "a calculated one from the Open Quantum Materials Database"}, "values": {"mean_charges_e": {"Ca": 1.38, "Ni": -0.22, "Pt": -1.27}, "mean_basin_volumes_Å3": {"Ca": 13.5, "Ni": 18.4, "Pt": 27.1}}, "ground_state": {"method": "r²SCAN", "program": "our DFT code", "energy_above_hull_meV_per_atom": 12, "magnetic_order": "none"}, "run_times": {"this_property": ["Our DFT code, r²SCAN single point with Bader charges (5 atoms, 864 k-points): 19 s on 4 vCPUs (AMD EPYC)."]}}